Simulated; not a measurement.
{"formula": "InTeBr", "space_group": "P2_1/c", "property": "Seebeck coefficient against doping and temperature", "of": {"carriers": "electrons"}, "method": {"name": "Boltzmann equation at a constant relaxation time, on r²SCAN's bands with spin–orbit coupling and without rVV10", "program": "The DFT code and BoltzTraP2 26.3.1", "known_error": "In our only tests with gaps over 1 eV in r²SCAN, on three oxides and TiCoSb, whose gaps reach 2.2 eV, it fell short of all 14 measured coefficients, typically by a third."}, "notes": ["BoltzTraP2 interpolated the bands from 190 k-points that symmetry leaves distinct, and misses further points near the edges by about 1 meV.", "Each mass is that of one parabolic band with as many electrons and the same conductivity or Seebeck coefficient.", "The values without an axis are for grains of all orientations side by side. In so low a symmetry the axes are the conductivity's principal ones, which are found anew at each doping and temperature.", "While one sign of carrier conducts, the coefficient depends on how the relaxation time changes with energy, and not on its length. The second set of values has scattering in proportion to the density of states, which in doped crystals missed measurements by more, nearly always falling short, and sometimes had the wrong sign.", "The highest power factor is sought among the dopings of 10¹⁷ to 10²¹ per cm³ that give the coefficient the carriers' own sign, and leave the Fermi level within 0.5 eV of the gap.", "Doping only moves the Fermi level in the static crystal's bands, which is crude at 10²¹ per cm³. Phonon drag and polarons are left out, and whether the crystal can be so doped or so heated isn't calculated.", "The remaining notes are on the crystal's structure and ground state.", "The gap in r²SCAN+rVV10 is typically 20 to 30% too narrow, by our tests.", "With spin–orbit coupling a gap in r²SCAN+rVV10 is usually too narrow, so it needn't be nearer the real one than the gap without."], "caution": "Some of these results are doubtful; see the notes after them.", "values": {"net_doping_per_cm3": [1e+18, 1e+19, 1e+20, 1e+21], "seebeck_coefficient_microvolt_per_K": {"300 K": [-526, -328, -142, -36], "600 K": [-608, -410, -218, -71], "900 K": [-662, -464, -269, -101]}, "seebeck_coefficient_with_scattering_by_density_of_states_microvolt_per_K": {"300 K": [-487, -291, -106, 0], "600 K": [-557, -359, -164, -11], "900 K": [-602, -404, -208, -35]}, "seebeck_coefficient_by_axis_microvolt_per_K": {"best conducting": {"300 K": [-527, -329, -144, -41], "600 K": [-615, -417, -226, -81], "900 K": [-672, -474, -279, -112]}, "second": {"300 K": [-520, -323, -135, -25], "600 K": [-594, -396, -202, -48], "900 K": [-640, -442, -247, -72]}, "third": {"300 K": [-552, -356, -170, -44], "600 K": [-636, -438, -243, -95], "900 K": [-689, -491, -296, -125]}}, "conductivity_over_relaxation_time_1e18_per_ohm_m_s": {"300 K": [0.039, 0.39, 3.7, 23], "600 K": [0.033, 0.33, 3.2, 21], "900 K": [0.027, 0.27, 2.6, 18]}, "conductivity_over_relaxation_time_by_axis_1e18_per_ohm_m_s": {"best conducting": {"300 K": [0.057, 0.56, 5.4, 38], "600 K": [0.05, 0.5, 4.8, 35], "900 K": [0.042, 0.42, 4.1, 31]}, "second": {"300 K": [0.052, 0.52, 4.9, 23], "600 K": [0.041, 0.41, 3.8, 20], "900 K": [0.031, 0.31, 2.9, 17]}, "third": {"300 K": [0.008, 0.08, 0.88, 7.1], "600 K": [0.0086, 0.086, 0.87, 7.1], "900 K": [0.0079, 0.079, 0.78, 6.6]}}, "undoped_seebeck_coefficient_microvolt_per_K": {"900 K": -192}, "undoped_seebeck_coefficient_with_scattering_by_density_of_states_microvolt_per_K": {"900 K": 48}, "undoped_seebeck_coefficient_by_axis_microvolt_per_K": {"best conducting": {"900 K": -485}, "second": {"900 K": -545}, "third": {"900 K": 584}}, "undoped_conductivity_over_relaxation_time_1e18_per_ohm_m_s": {"900 K": 3.2e-05}, "undoped_conductivity_over_relaxation_time_by_axis_1e18_per_ohm_m_s": {"best conducting": {"900 K": 3.9e-05}, "second": {"900 K": 3e-05}, "third": {"900 K": 2.8e-05}}, "undoped_carriers_of_each_sign_per_cm3": {"900 K": 680000000000000.0}, "fermi_level_above_the_conduction_band_bottom_eV": {"300 K": [-0.1, -0.03, 0.04, 0.23], "600 K": [-0.25, -0.13, 0.0, 0.21], "900 K": [-0.43, -0.25, -0.06, 0.18]}, "conductivity_mass_in_electron_masses": {"300 K": [0.73, 0.73, 0.76, 1.2], "600 K": [0.85, 0.85, 0.89, 1.3], "900 K": [1.0, 1.1, 1.1, 1.5]}, "seebeck_mass_in_electron_masses": {"300 K": [1.3, 1.3, 1.2, 1.2], "600 K": [1.2, 1.2, 1.2, 1.2], "900 K": [1.2, 1.2, 1.2, 1.2]}, "highest_power_factor_over_relaxation_time_1e10_W_per_m_K2_s": {"300 K": 7.5, "600 K": 16, "900 K": 24}, "doping_at_that_power_factor_per_cm3": {"300 K": 8e+19, "600 K": 2e+20, "900 K": 4e+20}, "seebeck_coefficient_at_that_power_factor_microvolt_per_K": {"300 K": -156, "600 K": -162, "900 K": -170}, "gap_of_these_bands_eV": 1.95}, "structure": {"cell": {"a": 7.361, "b": 7.608, "c": 8.395, "beta": 117.54}, "sites": [["In", "4e", 0.0223, 0.2001, 0.382], ["Te", "4e", 0.2208, 0.6294, 0.9419], ["Br", "4e", 0.3168, 0.0994, 0.0828]], "relaxed_in": "r²SCAN+rVV10", "starting_structure": "a measured one from the Crystallography Open Database"}, "ground_state": {"method": "r²SCAN+rVV10", "program": "dft", "energy_above_hull_meV_per_atom": 0, "magnetic_order": "none"}, "notes_on_the_results": {"notes": ["The bands have a gap of 1.95 eV, against a gap of 2.11 eV without spin–orbit coupling.", "Within 0.3 eV of their bottom, the conduction bands have minima at a point near k = (0.18, 0, −0.2) (one valley), at Γ (one valley, 0.05 eV higher) and at the zone-boundary point k = (0.5, 0, −0.5) (one valley, 0.29 eV higher). Here k is in the reciprocal axes of the conventional cell. Valleys with a barrier of under 15 meV between them count as one.", "The undoped values hang on the gap, and the coefficient above all on the assumption that electrons and holes have the same relaxation time. At 900 K the two sets disagree even in its sign, so the bands alone don't settle it. At 900 K they hold only for a perfect crystal, since a real one's defects can outnumber so few carriers. At 900 K the coefficient can be tens of μV/K off, since the sums count no state over 18 kT from the Fermi level. At 300 and 600 K the gap is too wide for the sums to give them."]}, "run_times": {"this_property": ["r²SCAN single point, 2 runs (12 atoms): 12 s (3×3×3 k-mesh) and 30 s (96 k-points) on 4 vCPUs (AMD EPYC).", "r²SCAN single point with band energies (12 atoms, 3×3×3 k-mesh, bands at 75 k-points): 13 s on 16 vCPUs (AMD EPYC).", "r²SCAN single point with band energies, 4 runs (12 atoms, 3×3×3 k-mesh): from 11 s (bands at 6 k-points) to 15 s (bands at 16 k-points) on 4 vCPUs (AMD EPYC), summing to 51 s.", "r²SCAN+SOC single point with band energies, 2 runs (12 atoms, 3×3×3 k-mesh): 20 s (bands at 5 k-points) and 69 s (bands at 33 k-points) on 4 vCPUs (AMD EPYC).", "r²SCAN+SOC single point with band energies, 2 runs (12 atoms, 3×3×3 k-mesh): 4 s (bands at 89 k-points) and 4 s (bands at 95 k-points) on one H100 GPU.", "BoltzTraP2, band interpolation and Boltzmann transport (12 atoms, 12 bands, 190 irreducible k-points): 11 s on 4 vCPUs (Intel Xeon).", "BoltzTraP2, band interpolation and search for valleys (12 atoms, 12 bands, 190 irreducible k-points): 8 s on 4 vCPUs (AMD EPYC).", "Together these used 17 vCPU-minutes and 8 s of an H100."]}}